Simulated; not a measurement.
{"formula": "Ag2Sc2ZrS6", "space_group": "P-31m", "property": "spin–orbit splittings at the band edges", "method": {"name": "r²SCAN with spin–orbit coupling", "program": "dft", "known_error": "In our tests on 11 semiconductors with no atom heavier than tellurium, r²SCAN's split-off energies were typically 5% under the measured ones (in Carrier and Wei, arXiv:cond-mat/0403409), while its gaps are usually too narrow, and its spin splittings have had only one test against measurement (Sakano et al., arXiv:1205.3005)."}, "notes": ["The bands, and so the gap, were made self-consistent with spin–orbit coupling, with no atom moved.", "The crystal has an inversion, which with time reversal keeps every level twofold, so no band's spins are split.", "The remaining notes are on the crystal's structure and ground state.", "r²SCAN puts Cu's and Ag's filled d levels too high, so such a compound's gap is typically 0.6 to 1.1 eV too narrow, and can close."], "structure": {"cell": {"a": 6.403, "c": 6.392}, "sites": [["Ag", "2c", "1/3", "2/3", 0], ["Sc", "2d", "1/3", "2/3", 0.5], ["Zr", "1b", 0, 0, 0.5], ["S", "6k", 0.3311, 0, 0.2726]], "relaxed_in": "r²SCAN", "starting_structure": "a calculated one from the Alexandria database"}, "values": {"r²SCAN_gap_without_the_coupling_eV": 1.15, "r²SCAN_gap_with_the_coupling_eV": 1.14, "valence_top_at": "A", "conduction_bottom_at": "L", "valence_spin_splitting_meV": 0, "valence_spin_splitting_coefficient_α_eV_Å": 0, "conduction_spin_splitting_meV": 0, "conduction_spin_splitting_coefficient_α_eV_Å": 0}, "ground_state": {"method": "r²SCAN", "program": "dft", "energy_above_hull_meV_per_atom": 19, "magnetic_order": "none"}, "notes_on_the_results": {"notes": ["Without the coupling, neither edge is a threefold level that lies clear of the other bands, so no split-off energy is given."]}, "run_times": {"this_property": ["r²SCAN+SOC single point with band energies (11 atoms, 4×4×4 k-mesh, with a search for the band edges over many further k-points): 8 s on 16 vCPUs (AMD EPYC)."]}}